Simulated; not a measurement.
{"formula": "SrSe", "space_group": "Fm-3m", "property": "the optical frequencies, with the atoms that move in each", "method": {"name": "lattice dynamics at Γ, starting from the crystal as relaxed in OFR2", "program": "VASP 6.6.1", "run_in": "OFR2", "as_run": ["VASP calculated the vibrations at Γ from displacements in OFR2, for the relaxed crystal."], "in_general": "The harmonic frequencies at the zone centre of the primitive cell are calculated in the ground state's own method and magnetic order, for a metal or an insulator. They leave out the longitudinal shift, anharmonicity and the rest of the zone, so they can't show that a crystal is stable. Against 15 or more crystals' measurements, r²SCAN's and HSE06's highest frequency was typically 2 or 3% off, more if soft. Our DFT code gives the force constants, or VASP the forces on displaced atoms, from which our own scripts take them. The scripts impose the crystal's symmetry and the acoustic sum rule, and find the modes."}, "notes": ["VASP calculated the vibrations at Γ from displacements in OFR2, for the relaxed crystal."], "values": {"lowest_optical_vibration_at_Γ_in_cm⁻¹": 139, "highest_vibration_at_Γ_without_the_longitudinal_shift_in_cm⁻¹": 139}, "structure": {"cell": {"a": 6.205}, "sites": [["Sr", "4a", 0, 0, 0], ["Se", "4b", 0.5, 0.5, 0.5]], "relaxed_in": "OFR2", "starting_structure": "a measured one from the Crystallography Open Database"}, "notes_on_the_results": {"notes": ["Optical vibrations at Γ in cm⁻¹: 139 (×3). Its kinetic energy is 53% Se and 47% Sr. In a polar crystal these are the transverse frequencies.", "Each element's frequency in cm⁻¹, if one of its atoms moved in every primitive cell, all in step, with the other atoms held, as a root mean square over sites and directions: Sr 96 and Se 101. The root mean square of all the frequencies at Γ, with the three acoustic ones as zero, is 98 cm⁻¹."]}, "run_times": {"this_calculation": ["VASP, OFR2 forces in one displaced cell for Γ phonons, 2 runs (2 atoms, 6×6×6 k-mesh): 3.9 to 4.1 min each on 16 vCPUs."]}}